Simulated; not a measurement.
{"formula": "AmZnPO", "space_group": "R-3m", "property": "magnetic ground state among collinear orders", "method": {"name": "r²SCAN", "program": "dft", "known_error": "On compounds of Ce, Yb and the actinides in our tests, it told rightly whether a magnet has a net moment or is an antiferromagnet in 29 of 41, and gave moments to 30 of 43 that have no magnetic order."}, "notes": ["The moments are spins alone, and a site's is that within a sphere whose radius is about 0.4 of its atom's shortest bond.", "The values with spin–orbit coupling rest on a further run, with no atom moved and the spins started along c. All the others leave it out.", "The polarisation is averaged over about 0.1 eV.", "Nearly all the compounds of Am from which the hull is built are copies of like elements' compounds, so a missing competing phase is likelier than usual.", "A partly filled 5f shell has several states in r²SCAN, and a calculation can end in one that is up to 0.1 eV per atom above the lowest, with another gap and another ranking of the magnetic orders. In our tests, r²SCAN's volumes for metals with moments on americium ran from 4 to 15% too large. In our tests against measurement, r²SCAN bound trivalent americium too weakly, by about 0.8 eV for each Am atom, and tetravalent by 0.4. So it can make americium divalent where it really isn't.", "The moments on americium are the spins alone, without the orbital moment. In trivalent americium, the usual kind, the orbital moment cancels the spin, so americium may really have no moment.", "r²SCAN can give a metal moments that are too large, or that the real one lacks, and can choose the wrong order."], "caution": "Some of these results are doubtful; see the notes after them.", "values": {"magnetic_order": "ferromagnetic", "kind_of_order_is_decided_in_this_method": false, "net_moment_μB_per_formula_unit": 6.0, "magnetisation_T": 1.01, "site_moments_μB": {"Am": 5.47, "P": -0.07, "O": -0.07}, "spin_polarisation_at_fermi_level_percent": 100, "whole_band_gap_of_the_insulating_spin_eV": 1.72, "with_spin_orbit": {"sizes_of_spin_moments_μB": {"Am": 5.27}, "net_spin_moment_μB_per_formula_unit": 5.83}, "without_it_on_the_same_k_points": {"sizes_of_spin_moments_μB": {"Am": 5.47}, "net_spin_moment_μB_per_formula_unit": 6.0}, "list_of_orders": [{"order": "parallel spins", "energy_meV_per_magnetic_atom": 0}, {"order": "spins opposed in all of the Am–Am pairs at 3.73 Å and none at 7.32 Å", "energy_meV_per_magnetic_atom": 2.4}, {"order": "spins opposed in all of the Am–Am pairs at 3.73 Å and all at 7.32 Å", "energy_meV_per_magnetic_atom": 24}, {"order": "spins opposed in 1/6 of the Am–Am pairs at 3.73 Å and half at 7.32 Å", "energy_meV_per_magnetic_atom": 29}]}, "structure": {"cell": {"a": 3.939, "c": 30.842}, "sites": [["Am", "6c", 0, 0, 0.1187], ["Zn", "6c", 0, 0, 0.3034], ["P", "6c", 0, 0, 0.3858], ["O", "6c", 0, 0, 0.1946]], "relaxed_in": "r²SCAN", "starting_structure": "a calculated one, made by putting other elements into a structure from the Materials Project or the Crystallography Open Database, with its cell estimated from like compounds, by learned potentials and a fit to DFT's volumes"}, "ground_state": {"method": "r²SCAN", "program": "dft", "energy_above_hull_meV_per_atom": 0}, "notes_on_the_results": {"notes": ["By their coarse meshes of k-points, the list's energies can be several meV off.", "The magnetic order is undecided, since the lowest states are too close to rank with confidence. One of them has opposed spins and no net moment, and the values are for another.", "This is the lowest state found from nine collinear starts. The list's distances and energies, per Am, are from rougher runs with fewer k-points, on the structure relaxed from parallel spins. With the full k-points, and relaxed only where that promised a gain, the best other state lies 2.1 meV per Am higher. The list leaves out further states, from +31 up.", "It is a half-metal, with its gap in the minority spin. DFT can miss strong correlation in the 5f bands of americium, so the real states at the Fermi level may be quite different.", "Spin–orbit coupling takes the ground state's density of states at the Fermi level from 0.38 to 0.54 per eV per atom. So large a change may come from a sharp peak, and is then unreliable."]}}